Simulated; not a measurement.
{"formula": "Y3NiSn5", "space_group": "P-62m", "property": "Bader charges", "method": {"name": "r²SCAN, with Bader's analysis of the density", "program": "our DFT code", "known_error": "In our tests on over 100 crystals, our DFT code's and VASP's mean charges of an element differed by 0.01 e in the median, and by about 0.3 e at most, in perchlorates, where our DFT code's match a calculation with all the electrons."}, "notes": ["Sites are numbered by element in the order of the structure's list, and are given only where an element's atoms differ by 0.05 e or more.", "A Bader charge is not an oxidation state: in a salt it's usually smaller, and in an alloy it also counts how the atoms share the space.", "Our own script averages the atoms' charges, and gives any maximum of the density on a bond between two like atoms of a non-metal or metalloid to those atoms.", "Electrons between the atoms, as in an electride, count as an atom's unless the density has a maximum there.", "The values leave out spin–orbit coupling."], "values": {"mean_charges_e": {"Y": 1.57, "Ni": -0.72, "Sn": -0.8}, "charges_of_unlike_sites_e": {"Sn1": -1.27, "Sn2": -0.49}, "mean_basin_volumes_Å3": {"Y": 17.5, "Ni": 16.7, "Sn": 30.1}}, "structure": {"cell": {"a": 7.752, "c": 4.223}, "sites": [["Y", "3f", 0.3748, 0, 0], ["Ni", "1a", 0, 0, 0], ["Sn", "2d", "1/3", "2/3", 0.5], ["Sn", "3g", 0.7679, 0, 0.5]], "relaxed_in": "r²SCAN", "starting_structure": "a calculated one from the Alexandria database"}, "ground_state": {"method": "r²SCAN", "program": "our DFT code", "energy_above_hull_meV_per_atom": 107, "magnetic_order": "none"}, "run_times": {"this_property": ["Our DFT code, r²SCAN single point with Bader charges (9 atoms, 588 k-points): 83 s on 4 vCPUs (Intel Xeon)."]}}